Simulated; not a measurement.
{"step": "Ru(acac)(CO)* → Ru(acac)* + CO*", "abbreviations": {"acac": "acetylacetonate, C5H7O2"}, "face": "Ru(10-11)", "about": "Part of a network of reactions for the thermal atomic layer deposition of Ru on itself. The slab was cut from the crystal at rev-vdW-DF2's lattice (a = 2.711, c = 4.276 Å), and is 6.5 Å thick, with its lowest 50% of atoms held. In rev-vdW-DF2 its surface energy is 10% above that of the lowest face that was tried, (0001). In rev-vdW-DF2's tests of this slab with Cl, CO and an adatom, a finer k-mesh than the energies' moved an energy of adsorption by up to 0.02 eV (1.0%), a wider cell (where the site was the same) by 0.008 eV (0.4%), and more held layers by 0.09 eV (4.8%), where the percentages are of those energies' mean size.", "method": "Plane-wave PAW DFT in our DFT code. rev-vdW-DF2 made the structures and vibrations, from starts that learned potentials proposed, and r²SCAN+rVV10, optB88-vdW and RPBE are single points on those structures. optB88-vdW is close kin to rev-vdW-DF2, so their agreement shows little, and RPBE has no dispersion, so it binds large fragments too weakly. A star marks what is adsorbed. Each fragment is alone in its cell on a clean face, where a film that grows is crowded and rough. Energies are electronic, with no zero-point energy unless they say so. The slab is Ru96, with its lowest 48 atoms held, in a cell of 1.59 nm² by 25 Å, with a dipole correction. Its k-mesh is 2×2 shifted for structures and 2×2 shifted for energies, which are extrapolated from a Gaussian smearing of 0.2 eV. Each energy had a search for lower electronic states. rev-vdW-DF2's also tested for a magnet, and the other methods have spin only where it found one. Wavenumbers are with the slab held still, so by the reduced mass the stretch of a bond to one of its atoms is too low, by up to about half where that atom is much the lighter. Reactants and products are each at their lowest found, and apart, from runs that aren't among those timed here. Atoms count as bonded within 1.22 times the sum of their covalent radii plus 0.1 Å, and hollows of different stacking aren't told apart.", "search": "The learned potential PET-MAD began 18 scans and 40 guesses with the bonds half made, and refined the lowest, which it also tried at 24 other places. Another learned potential climbed from 32 copies of the lowest tops. DFT tried 5 of the lowest paths, and a lower one may exist. Moves between sites and conformers are taken to be faster than the step. One calculator jumped between all these structures, which is the likely cause of any warning on its trajectory's energy.", "known_errors": ["Against 15 barriers of small molecules on Ru, Rh, Ir and NiAl, derived from measurements (three are those of functionals that match molecular beams, one of them RPBE), the mean absolute error was 0.41 eV (46% of the mean size) in rev-vdW-DF2, 0.50 (55%) in r²SCAN+rVV10, 0.35 (39%) in optB88-vdW and 0.16 (18%) in RPBE. On average rev-vdW-DF2 put the 7 from the gas 0.56 eV (77%) too low, the 5 splittings on the surface 0.29 eV (31%) too low and the 3 recombinations 0.28 eV (22%) too high. In rev-vdW-DF2, 29 differences between them of over 0.2 eV (0.87 on average) were 58% off, and 86% had the right sign. So rev-vdW-DF2 missed our pass mark (0.2 eV and 25%, with differences under 50% off and 85% right in sign). RPBE met it. Trends between faces are barely tested. No measured case had a halogen, a precursor or a large ligand, or was on Mo or a silicide.", "In all 26 whole reactions that were checked against tabulated enthalpies (of metal halides, carbonyls and RuO₄), all four methods put the way from the gaseous precursor to the film too far uphill, by a mean 1.6 to 1.9 eV a molecule (47% to 57% of the mean size). Their spread doesn't show this error, and how it's shared among the steps is unknown.", "A random 162 steps were searched again on PET-MAD alone, about three times as hard and from another seed. In rev-vdW-DF2 its top was over 0.1 eV lower (about 14% of a typical barrier) in 24, and that much higher in 11. Only 10 of the lower ones were converged saddles that lead to the products, and those were at most 0.5 eV lower.", "As a test of the program alone, VASP made r²SCAN+rVV10 single points on the same structures for 1099 steps of smaller fragments without spin. Its barriers differed from our DFT code's by a mean 0.004 eV (0.6% of their mean size), and by at most 0.03."], "outcome": "The top is a saddle that was converged on DFT's forces, with a negative curvature along its mode. DFT relaxations from its two sides gave the structures before and after it. Those could stop at 0.05 eV/Å, so either may be a shelf and no true minimum.", "top_above_the_reactants_eV": {"rev-vdW-DF2": 0.5, "r²SCAN+rVV10": 0.57, "optB88-vdW": 0.46, "RPBE": 0.43, "range": "0.14 eV, 29% of their mean size (0.11 eV without RPBE)"}, "reaction_energy_eV": {"rev-vdW-DF2": 0.08, "r²SCAN+rVV10": 0.18, "optB88-vdW": 0.0, "RPBE": -0.01, "range": "0.19 eV, of values near zero (0.18 eV without RPBE)", "signs": "too near zero to tell"}, "rates": {"about": "By transition-state theory, at kT/h over the highest in free energy of the top and the two sides, with no tunnelling, diffusion or count of equivalent paths. Where two fragments meet, a constant is per site, and is to be multiplied by both coverages. The adsorbate's atoms vibrate harmonically on a rigid slab, with imaginary modes and those under 50 cm⁻¹ raised to that, which understates the entropy of what is loosely bound.", "°C": [200, 300, 400], "forward": {"rev-vdW-DF2_zero_point_change_to_the_top_eV": -0.03, "rev-vdW-DF2_prefactor_over_the_top_at_300_°C_per_s": "8.7e+12", "log10_rate_constant_per_s": {"rev-vdW-DF2": [7.9, 8.8, 9.5], "r²SCAN+rVV10": [7.1, 8.2, 8.9], "optB88-vdW": [8.3, 9.1, 9.7], "RPBE": [8.6, 9.4, 10.0], "range": [1.5, 1.2, 1.1], "range_without_RPBE": [1.2, 0.9, 0.8]}}, "backward": {"rev-vdW-DF2_zero_point_change_to_the_top_eV": -0.02, "rev-vdW-DF2_prefactor_over_the_top_at_300_°C_per_s": "2.1e+12", "log10_rate_constant_per_s": {"rev-vdW-DF2": [8.1, 8.8, 9.4], "r²SCAN+rVV10": [8.3, 9.0, 9.5], "optB88-vdW": [7.6, 8.4, 9.0], "RPBE": [7.9, 8.7, 9.2], "range": [0.7, 0.6, 0.5], "range_without_RPBE": [0.7, 0.6, 0.5]}}}, "in_rev-vdW-DF2": {"apart": {"Ru(acac)(CO)*": "Ru to 4 Ru; C to 1 Ru (×2); O to 1 Ru (×2); C to 3 Ru", "Ru(acac)*": "Ru to 4 Ru; C to 1 Ru (×2); O to 2 Ru", "CO*": "C to 4 Ru"}, "along_the_path": {"before": {"eV_against_the_top_on_the_structures_mesh": -0.26, "parting_Ru1–O17_Å": 2.14, "bonded": "Ru to 4 Ru; C to 1 Ru (×2); O to 1 Ru; C to 3 Ru"}, "top": {"eV_against_the_top_on_the_structures_mesh": 0.0, "parting_Ru1–O17_Å": 2.93, "bonded": "Ru to 4 Ru; C to 1 Ru (×2); O to 1 Ru; C to 3 Ru"}, "after": {"eV_against_the_top_on_the_structures_mesh": 0.0, "parting_Ru1–O17_Å": 3.18, "bonded": "Ru to 4 Ru; C to 1 Ru (×2); O to 1 Ru; C to 3 Ru"}}, "at_the_top": {"bonds_to_the_slab_Å": {"Ru1–Ru(s)": [2.5, 2.54, 2.57, 2.62], "C6–Ru(s)": [2.17], "O7–Ru(s)": [2.07], "C8–Ru(s)": [2.21], "C16–Ru(s)": [2.07, 2.13, 2.14]}, "own_bonds_Å": {"C2–C6": 1.52, "Ru1–O7": 2.04, "C6–O7": 1.43, "C6–C8": 1.51, "C8–C10": 1.46, "C10–C11": 1.5, "Ru1–O15": 2.09, "C10–O15": 1.28, "C16–O17": 1.21}, "bader_charge_e": -0.85, "bader_charges_e": {"Ru1": 0.57, "C2": 0.03, "C6": 0.33, "O7": -0.92, "C8": -0.19, "C10": 0.77, "C11": 0.0, "O15": -1.06, "C16": 0.53, "O17": -1.07}, "work_function_eV": {"clean": 5.2, "with_it": 4.86}, "d_band_centre_of_the_bonded_atoms_when_clean_eV": -1.38, "largest_move_of_a_slab_atom_Å": 0.15, "wavenumbers_cm-1": "47i 69 91 106 116 120 139 148 163 176 204 222 247 253 274 285 311 344 366 401 430 517 537 573 652 762 824 916 945 973 985 999 1040 1122 1148 1282 1334 1338 1391 1408 1416 1420 1437 1609 2755 2900 2923 2973 2983 3013 3038", "structure_Å": "Ru1 0.00 0.00 1.60; C2 -2.92 2.84 2.83; H3 -2.45 3.82 2.68; H4 -4.01 2.95 2.70; H5 -2.72 2.50 3.86; C6 -2.37 1.83 1.84; O7 -0.95 1.77 1.99; C8 -3.00 0.46 1.89; H9 -4.12 0.54 1.94; C10 -2.52 -0.62 2.74; C11 -3.50 -1.59 3.35; H12 -4.42 -1.66 2.76; H13 -3.03 -2.58 3.46; H14 -3.76 -1.22 4.36; O15 -1.29 -0.76 3.05; C16 1.07 -2.78 1.38; O17 1.08 -2.55 2.56; Ru(s) 1.78 0.22 -0.21; Ru(s) 0.03 -1.87 -0.24; Ru(s) -2.04 -0.30 0.06; Ru(s) -0.17 1.99 0.08; Ru(s) -2.79 2.29 -0.24; Ru(s) 2.67 -2.25 0.05; Ru(s) 0.88 -4.36 0.06"}}, "notes": ["Whatever has over nine atoms other than H is in a wider cell than the rest. Each energy is taken against its own cell's clean slab."], "run_times": ["a search for a fragment's poses with the learned potential PET-MAD (113 atoms): 1,305 s on 16 vCPUs (AMD EPYC).", "a search for a step's saddles with the learned potential PET-MAD (113 atoms): 2,520 s on 16 vCPUs (Intel Xeon).", "rev-vdW-DF2 search for a saddle and its ends in our DFT code, with the learned potential PET-MAD choosing the steps, 2 runs (113 atoms): 1,096 to 3,004 s each on 16 vCPUs (AMD EPYC).", "rev-vdW-DF2 relaxation of a slab in our DFT code (96 atoms): 107 s on 16 vCPUs (Intel Xeon).", "rev-vdW-DF2 single point on a slab in our DFT code, with a search for lower electronic states, 3 runs (96 to 113 atoms): 45 to 713 s each on 16 vCPUs (AMD EPYC, Intel Xeon).", "r²SCAN+rVV10 single point on a slab in our DFT code, with a search for lower electronic states, 2 runs (96 to 113 atoms): 422 to 925 s each on 16 vCPUs (Intel Xeon).", "optB88-vdW single point on a slab in our DFT code, with a search for lower electronic states, 2 runs (96 to 113 atoms): 56 to 58 s each on 16 vCPUs (AMD EPYC).", "RPBE single point on a slab in our DFT code, with a search for lower electronic states, 2 runs (96 to 113 atoms): 39 to 66 s each on 16 vCPUs (AMD EPYC, Intel Xeon).", "searches for saddles and their ends with a learned potential, and not DFT (113 atoms): 37 s on one shared H100.", "rev-vdW-DF2 force constants of an adsorbate by finite differences in our DFT code, 3 runs (113 atoms): 1,739 to 2,937 s each on 16 vCPUs (Intel Xeon)."]}